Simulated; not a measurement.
{"material": "A free film of polar orthorhombic (Pca2₁) HfO2 with (010) faces, 6 layers of cations thick, in a 2×1 cell, at its crystal's own lattice, bare, doped with 1 × (2 Y for Hf and 1 O vacancy) in the cell", "series": ["A free film of HfO2, 6 layers of cations thick, with 4 in each, at its crystal's own lattice, doped with 1 × (2 Y for Hf and 1 O vacancy) in the cell. What changes is the phase and its face.", "A free film of polar orthorhombic (Pca2₁) HfO2 with (010) faces, 6 layers of cations thick, in a 2×1 cell, at its crystal's own lattice, bare, doped with 1 × (a dopant's neutral group) in the cell. What changes is the dopant.", "A free film of a compound in the phase polar orthorhombic (Pca2₁) with (010) faces, 6 layers of cations thick, in a 2×1 cell, at its crystal's own lattice, bare, doped with 1 × (2 Y for the host's cation and 1 O vacancy) in the cell. What changes is the compound."], "method": "Plane-wave PAW DFT in VASP 6.6.1, with static nuclei and a 600 eV cutoff, on a neutral periodic film of Hf22Y2O47 with 14 Å of vacuum and a dipole correction. It was cut from the crystal's r²SCAN+rVV10 structure (indexed on a cell of 5.225, 5.015 and 5.038 Å at 90.0°, 90.0° and 90.0°), with a face of 10.076 × 5.225 Å at 90.0°. Energies are on a 1×2 k-mesh that is shifted off Γ. Levels are on a 1×2 one with Γ, which can miss a band's edge, and so are HSE06's energies, as differences from r²SCAN+rVV10's. One-shot HSE06 is HSE06's energy and levels on r²SCAN+rVV10's orbitals, without self-consistency. There is no vibrational energy, substrate or electrode. The cell has 24 cation sites, 4 in each layer, so the dopants aren't dilute. At each depth the learned potential PET-MAD, with an electrostatic term of ours, searched their sites and surroundings, from the undoped film's r²SCAN+rVV10 structure. The dopants stay in the named layers of cations, or for an anion beside them, and anything that only balances their charge may lie about a layer further. The middle is only 2 layers under a face's, so it isn't the bulk. It is both central layers, which dopants may share, so the sign of the vacuum's step there can depend on which the search took. r²SCAN+rVV10 relaxed the lowest few, with every atom free and steps from PET-MAD, and the other functionals' values are single points on the lowest that keeps the phase, or failing that the lowest. For the solution energy the undoped film takes up 2 cations of bixbyite Y2O3 and gives off 2 cations of monoclinic HfO2. By our own mark, a doped film keeps its phase if the bonds of the half of its cations that lie furthest from the dopants are, as vectors, within 0.16 Å of the undoped film's on average.", "known_errors": ["r²SCAN+rVV10's segregation energies, against 4 estimated from annealed surfaces (Y in ZrO2 and Al2O3, Ca in MgO and Mg in Al2O3): 143% off on average (our mark is 50%), and 3 are too large in size; 4 of 4 have the right sign. This missed our marks. Their trends across dopants, and the solution energies, are unchecked.", "The crystals' ionisation energies in HSE06, one-shot or self-consistent, against 9 from photoemission on oxides and GaN: 7% off on average (our mark is 10%), and 3 are too large in size; the changes between them are 71% off (mark 50%), and 24 of 27 go the right way. This missed our marks.", "A search with twice the effort, from another seed, found a lower form, by over 0.05 eV a cell, in 3 of 35 of the dopants' depths that keep their phase. The largest gain was 1.05 eV a cell, or 70% of their mean solution energy.", "In PBEsol, Quantum ESPRESSO's energies for each area differ from VASP's by 1.1% on average, in 82 of our bare films.", "On average over the 348 of our bare HfO2 films that had both, one-shot HSE06 differs from self-consistent HSE06 by 0.3% in the energy for each area, +0.05 eV (+0.6%) in the ionisation energy and +0.13 eV (+2.5%) in the gap.", "Another code, our DFT code, with its own PAW files, puts the polar, antipolar and tetragonal crystals' r²SCAN+rVV10 energies over the monoclinic's within 2.1 meV per cation of VASP's, and within 3.5%.", "A dopant's own empty level may be further off. One-shot gaps are wider than self-consistent ones by 10% in TiO2, 32% in CeO2, and within 5% of them in our other compounds that had both.", "A doped film often has several nearly tied forms, and which is lowest can change the vacuum's step by 1 eV, or as much as its whole size."], "doubts": ["Some of these results are doubtful; see the notes after them."], "thickness_at_the_crystal's_density_nm": 1.5, "segregation_energy_eV_per_Y": {"about": "The film's energy with the dopants there, over that with them in its middle.", "in the top layer": {"r²SCAN+rVV10": 0.225, "r²SCAN": 0.31, "PBEsol": 0.313, "LDA": 0.19, "one-shot HSE06": 0.354, "methods_agree_on_the_sign": "yes"}, "in the second layer": {"r²SCAN+rVV10": 0.261, "r²SCAN": 0.209, "PBEsol": 0.251, "LDA": 0.328, "one-shot HSE06": 0.125, "methods_agree_on_the_sign": "yes"}}, "about_the_edges": "Against the vacuum beside each face. The film's own edges are its last filled and first empty levels, wherever in the film they lie.", "the_undoped_film's_own_edges_eV": {"r²SCAN+rVV10": {"top": {"ionisation_energy": 8.13, "electron_affinity": 3.77}, "bottom": {"ionisation_energy": 8.1, "electron_affinity": 3.74}, "gap": 4.36}, "one-shot HSE06": {"top": {"ionisation_energy": 8.9, "electron_affinity": 3.35}, "bottom": {"ionisation_energy": 8.87, "electron_affinity": 3.31}, "gap": 5.56}}, "about_the_sites": "Coordinations are Hoppe's effective ones, with their weighted bond lengths, and charges are Bader's. A vacancy's place is the undoped film's O site that is left over when the others are paired with the doped film's anions. Those often move so that two or more sites share the vacancy, and another of them, a few Å away, could then as well have been given.", "with_the_dopants": {"in the top layer": {"search": "PET-MAD relaxed 1052 starts, of which 0 left the phase, and r²SCAN+rVV10 relaxed 5. Of PET-MAD's starts, 6 came from the forms that like dopants or hosts take. The others ended +0.12, +0.13, +0.13 and +0.14 eV from this one.", "r²SCAN+rVV10_change_in_the_bonds_far_from_them_A": 0.01, "that_change_in_each_layer_from_the_top_A": [0.68, 0.26, 0.1, 0.02, 0.01, 0.0], "solution_energy_eV_per_Y": {"r²SCAN+rVV10": -0.239, "r²SCAN": -0.133, "PBEsol": -0.157, "LDA": -0.329, "one-shot HSE06": -0.037, "methods_agree_on_the_sign": "yes"}, "change_from_the_undoped_film_in_the_top's_vacuum_over_the_bottom's_eV": {"r²SCAN+rVV10": -1.79, "r²SCAN": -1.8, "PBEsol": -1.66, "LDA": -1.65}, "the_film's_own_edges_eV": {"r²SCAN+rVV10": {"top": {"ionisation_energy": 6.35, "electron_affinity": 2.6}, "bottom": {"ionisation_energy": 8.12, "electron_affinity": 4.37}, "gap": 3.75}, "one-shot HSE06": {"top": {"ionisation_energy": 7.12, "electron_affinity": 2.38}, "bottom": {"ionisation_energy": 8.89, "electron_affinity": 4.15}, "gap": 4.74}}, "r²SCAN+rVV10_sites": [{"what": "Y", "depth_under_the_top_layer_A": -0.06, "coordination": 5.0, "bond_A": 2.195, "bader_charge_e": 2.18}, {"what": "Y", "depth_under_the_top_layer_A": -0.08, "distances_to_those_before_A": [3.53], "coordination": 5.0, "bond_A": 2.199, "bader_charge_e": 2.18}, {"what": "O vacancy", "depth_under_the_top_layer_A": -1.29, "distances_to_those_before_A": [2.68, 2.08]}]}, "in the second layer": {"search": "PET-MAD relaxed 812 starts, of which 18 left the phase, and r²SCAN+rVV10 relaxed 6. Of PET-MAD's starts, 10 came from the forms that like dopants or hosts take. The others ended +0.35, +0.57, +0.58, +0.61 and +0.61 eV from this one.", "r²SCAN+rVV10_change_in_the_bonds_far_from_them_A": 0.08, "that_change_in_each_layer_from_the_top_A": [1.03, 0.87, 0.37, 0.12, 0.07, 0.04], "solution_energy_eV_per_Y": {"r²SCAN+rVV10": -0.204, "r²SCAN": -0.234, "PBEsol": -0.219, "LDA": -0.191, "one-shot HSE06": -0.267, "methods_agree_on_the_sign": "yes"}, "change_from_the_undoped_film_in_the_top's_vacuum_over_the_bottom's_eV": {"r²SCAN+rVV10": -0.49, "r²SCAN": -0.49, "PBEsol": -0.44, "LDA": -0.44}, "the_film's_own_edges_eV": {"r²SCAN+rVV10": {"top": {"ionisation_energy": 7.69, "electron_affinity": 3.37}, "bottom": {"ionisation_energy": 8.15, "electron_affinity": 3.83}, "gap": 4.32}, "one-shot HSE06": {"top": {"ionisation_energy": 8.46, "electron_affinity": 2.88}, "bottom": {"ionisation_energy": 8.93, "electron_affinity": 3.34}, "gap": 5.58}}, "r²SCAN+rVV10_sites": [{"what": "Y", "depth_under_the_top_layer_A": 2.4, "coordination": 6.8, "bond_A": 2.338, "bader_charge_e": 2.3}, {"what": "Y", "depth_under_the_top_layer_A": 2.63, "distances_to_those_before_A": [4.79], "coordination": 6.2, "bond_A": 2.316, "bader_charge_e": 2.26}, {"what": "O vacancy", "depth_under_the_top_layer_A": 1.83, "distances_to_those_before_A": [4.07, 2.15]}]}, "in the middle": {"search": "PET-MAD relaxed 1269 starts, of which 237 left the phase, and r²SCAN+rVV10 relaxed 4. Of PET-MAD's starts, 13 came from the forms that like dopants or hosts take. The others ended +0.33 (out of the phase), +0.33 (out of the phase) and +0.61 (out of the phase) eV from this one.", "r²SCAN+rVV10_change_in_the_bonds_far_from_them_A": 0.28, "that_change_in_each_layer_from_the_top_A": [0.11, 0.35, 0.57, 0.45, 0.45, 0.27], "solution_energy_eV_per_Y": {"r²SCAN+rVV10": -0.465, "r²SCAN": -0.443, "PBEsol": -0.47, "LDA": -0.519, "one-shot HSE06": -0.391, "methods_agree_on_the_sign": "yes"}, "change_from_the_undoped_film_in_the_top's_vacuum_over_the_bottom's_eV": {"r²SCAN+rVV10": -0.38, "r²SCAN": -0.38, "PBEsol": -0.34, "LDA": -0.34}, "the_film's_own_edges_eV": {"r²SCAN+rVV10": {"top": {"ionisation_energy": 7.85, "electron_affinity": 3.91}, "bottom": {"ionisation_energy": 8.2, "electron_affinity": 4.26}, "gap": 3.94}, "one-shot HSE06": {"top": {"ionisation_energy": 8.62, "electron_affinity": 3.45}, "bottom": {"ionisation_energy": 8.97, "electron_affinity": 3.8}, "gap": 5.17}}, "r²SCAN+rVV10_sites": [{"what": "Y", "depth_under_the_top_layer_A": 5.03, "coordination": 6.8, "bond_A": 2.28, "bader_charge_e": 2.23}, {"what": "Y", "depth_under_the_top_layer_A": 5.03, "distances_to_those_before_A": [3.54], "coordination": 6.9, "bond_A": 2.273, "bader_charge_e": 2.24}, {"what": "O vacancy", "depth_under_the_top_layer_A": 4.13, "distances_to_those_before_A": [2.53, 2.18]}]}}, "r²SCAN+rVV10_structure_with_the_dopants_in_the_middle": {"cell_A": [[10.076, 0.0, 0.0], [0.0, 5.225, 0.0], [0.0, 0.0, 28.8]], "fractional_positions": {"O": "0.1986 0.3323 0.7574; 0.4816 0.3124 0.7558; 0.9631 0.7321 0.7480; 0.6907 0.7843 0.7451; 0.2121 0.8496 0.6985; 0.7208 0.2308 0.6852; 0.9778 0.2242 0.6843; 0.4709 0.7258 0.6727; 0.4671 0.2298 0.6680; 0.2316 0.3295 0.6679; 0.7265 0.7053 0.6592; 0.9833 0.7289 0.6537; 0.2190 0.7104 0.6008; 0.7580 0.1170 0.6006; 0.0090 0.2231 0.5925; 0.2741 0.1911 0.5841; 0.5233 0.2894 0.5833; 0.5000 0.7750 0.5817; 0.7945 0.6096 0.5728; 0.2714 0.7231 0.5051; 0.0101 0.7215 0.5026; 0.7524 0.2763 0.5015; 0.5057 0.2596 0.4973; 0.5156 0.7734 0.4907; 0.0093 0.2080 0.4892; 0.2641 0.2174 0.4880; 0.7560 0.7635 0.4859; 0.0690 0.5888 0.4221; 0.5663 0.4061 0.4204; 0.3135 0.8272 0.4203; 0.8138 0.1672 0.4194; 0.8102 0.6733 0.3960; 0.3090 0.3157 0.3956; 0.0637 0.0867 0.3943; 0.5628 0.9010 0.3925; 0.2588 0.7045 0.3330; 0.7590 0.2800 0.3326; 0.0111 0.6947 0.3314; 0.5108 0.2909 0.3310; 0.0064 0.2082 0.3089; 0.2598 0.1984 0.3083; 0.5062 0.7773 0.3082; 0.7606 0.7875 0.3081; 0.2692 0.7178 0.2434; 0.7695 0.2681 0.2432; 0.9922 0.7308 0.2430; 0.4920 0.2548 0.2426", "Hf": "0.3317 0.1452 0.7231; 0.5955 0.5093 0.7140; 0.0932 0.5342 0.7137; 0.8427 0.9122 0.7064; 0.1327 0.0125 0.6362; 0.5927 0.9982 0.6332; 0.8513 0.4156 0.6319; 0.3793 0.4911 0.6220; 0.3898 0.0092 0.5338; 0.6308 0.5307 0.5336; 0.1339 0.9326 0.4563; 0.8878 0.4905 0.4553; 0.3839 0.5011 0.4524; 0.6406 0.0526 0.4520; 0.1333 0.4174 0.3617; 0.6356 0.5686 0.3606; 0.8846 0.9894 0.3606; 0.3826 0.9961 0.3601; 0.1332 0.8858 0.2820; 0.6330 0.0993 0.2817; 0.8833 0.4962 0.2792; 0.3832 0.4883 0.2791", "Y": "0.8752 0.9873 0.5398; 0.1348 0.4428 0.5396"}}, "notes_on_the_results": {"doubts": ["PET-MAD hasn't shown that the film with the dopants in the second layer returns to its phase with the host's own atoms put back, so its values may include a lasting rearrangement of the host.", "No film that was relaxed with the dopants in the middle keeps its phase: the bonds far from them change by 0.28 Å. So the values there, and the segregation energies that count from them, include that rearrangement of the film, and depend on the search.", "The undoped film may have such a lower form too, whether or not its own record has found one, so this doesn't show that the dopants cause it."]}, "run_times": ["a crystal's r²SCAN+rVV10 relaxation in VASP, with steps from PET-MAD, 6 runs (12 atoms): 264 to 519 s each on 8 vCPUs (AMD EPYC).", "a search of the faces with the learned potential PET-MAD, 4 runs (36 to 72 atoms): 121 to 389 s each on 16 vCPUs (AMD EPYC, Intel Xeon).", "a film's r²SCAN+rVV10 relaxation in VASP, with steps from PET-MAD, 24 runs (36 to 72 atoms): 500 to 2,073 s each on 16 vCPUs (AMD EPYC, Intel Xeon).", "a crystal's r²SCAN+rVV10 relaxation in VASP, with steps from PET-MAD, 3 runs (12 to 24 atoms): 415 to 482 s each on 16 vCPUs (AMD EPYC).", "a search of the dopants' sites with the learned potential PET-MAD, 12 runs (71 atoms): 300 to 1,844 s each on 32 vCPUs (AMD EPYC, Intel Xeon).", "a search of the dopants' sites with the learned potential PET-MAD, 10 runs (71 atoms): 29 to 117 s each on 8 vCPUs (AMD EPYC, Intel Xeon).", "a film's single points in VASP, in r²SCAN+rVV10, r²SCAN, PBEsol and the LDA, with Bader's charges by critic2, 4 runs (71 to 72 atoms): 1,568 to 1,936 s each on 16 vCPUs (AMD EPYC).", "a film's one-shot HSE06 single point in VASP, after one in r²SCAN+rVV10, 4 runs (71 to 72 atoms): 801 to 1,043 s each on 16 vCPUs (AMD EPYC).", "a crystal's single points in VASP, in r²SCAN+rVV10, r²SCAN, PBEsol and the LDA, with Bader's charges by critic2 (24 atoms): 393 s on 8 vCPUs (AMD EPYC).", "a crystal's one-shot HSE06 single point in VASP, after one in r²SCAN+rVV10, 2 runs (12 to 24 atoms): 135 to 187 s each on 8 vCPUs (AMD EPYC).", "a crystal's r²SCAN+rVV10 relaxation in VASP, with steps from PET-MAD (40 atoms): 1,171 s on 32 vCPUs (AMD EPYC).", "a crystal's single points in VASP, in r²SCAN+rVV10, r²SCAN, PBEsol and the LDA, with Bader's charges by critic2 (40 atoms): 1,337 s on 32 vCPUs (AMD EPYC).", "a crystal's one-shot HSE06 single point in VASP, after one in r²SCAN+rVV10 (40 atoms): 751 s on 16 vCPUs (AMD EPYC).", "a crystal's single points in VASP, in r²SCAN+rVV10, r²SCAN, PBEsol and the LDA, with Bader's charges by critic2 (12 atoms): 176 s on 16 vCPUs (AMD EPYC)."]}